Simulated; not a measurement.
{"formula": "HoIrGe", "space_group": "Pnma", "property": "Mössbauer parameters", "of": {"nucleus": "193Ir"}, "method": {"name": "r²SCAN", "program": "our DFT code", "known_error": "These runs use's own PAW data, which differ from the ground state's."}, "notes": ["Spin–orbit coupling is left out, which can move the gradients at and beside Ir. In our tests it moved some heavy elements' by next to nothing, and Bi's in Bi₂Se₃ by over half.", "Where the asymmetry is near 1, the signs and Vzz's axis say little.", "The remaining notes are on the crystal's structure and ground state.", "Ho is calculated as trivalent, with its 4f electrons held in the core, so their moment and levels are left out. Its PAW file is pslibrary's, regenerated with an added f projector that was set by agreement with VASP.", "The ground state's values with spin–orbit coupling are our DFT code's without it, plus the changes that VASP finds in r²SCAN, since our DFT code can't add it with our PAW files that hold 4f electrons in the core."], "structure": {"cell": {"a": 6.823, "b": 4.273, "c": 7.558}, "sites": [["Ho", "4c", 0.0048, 0.25, 0.1922], ["Ir", "4c", 0.1601, 0.25, 0.5647], ["Ge", "4c", 0.2918, 0.25, 0.8892]], "relaxed_in": "r²SCAN", "starting_structure": "a calculated one from the Materials Project"}, "values": {"sites": {"Ir": {"isomer_shift_mm_per_s": 0.0, "quadrupole_splitting_mm_per_s": 2.44, "Vzz_1e21_V_per_m2": 14.0, "asymmetry": 0.92, "Vzz_axis": "at 19° to its shortest bond (to Ge)"}}}, "ground_state": {"method": "r²SCAN", "program": "our DFT code", "energy_above_hull_meV_per_atom": 0, "magnetic_order_without_4f_moments": "none"}, "notes_on_the_results": {"notes": ["The parameters are for atoms at rest. Velocities are for the γ ray of 73 keV. The splitting has the sign of eQVzz, for the ground level's tabulated quadrupole moment Q of +751 mb (Stone, IAEA, INDC(NDS)-0833, 2021).", "By Löwdin's projections in our DFT code, Ir's d orbitals hold 8.06 electrons, and dxy + dx²−y² − (dxz + dyz)/2 − dz² is +0.08, with z along the axis of Vzz. These counts move charge from anions to cations, so they compare only between sites with like neighbours, and to about 0.03 electron. A positive imbalance makes Vzz more positive, but uneven p orbitals, which aren't counted, often outweigh it.", "The isomer shift is against Ir metal, from the density at the nucleus by a straight line that is fitted to the measured shifts of 7 sites. So few sites make the known error itself unsure, and five of them are complex ions, which we calculated in salts of our own choice. Any hyperfine field from the 4f moments of Ho is left out."]}, "run_times": {"this_property": ["Our DFT code, r²SCAN single point with electric field gradients (12 atoms, 840 k-points): 1.8 min on 4 vCPUs (Intel Xeon).", "Our DFT code, r²SCAN single point with electric field gradients on a coarser k-mesh as a check (12 atoms, 400 k-points): 36 s on 4 vCPUs (Intel Xeon).", "Our DFT code, r²SCAN single point (12 atoms, 400 k-points): 60 s on 4 vCPUs (AMD EPYC).", "Together these used 13 vCPU-minutes."]}}